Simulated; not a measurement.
{"formula": "Fe2Co8Ni", "space_group": "C2/m", "property": "relaxed structure and formation energy", "method": {"name": "r²SCAN", "program": "dft", "known_error": "On magnetic metals in our tests, it missed measured formation enthalpies by 0.08 eV per atom and volumes by 2% on average. Its competing phases and elements may have used any of our builds. Put on one zero, their energies agreed within 0.13 meV per atom in nine of ten, but about one magnetic run in fifty ended in another state."}, "notes": ["A learned potential took the relaxation's first steps, and DFT finished it. No distortion of lower symmetry was looked for, except any that an order of spins or orbitals brings, so the crystal may be unstable against one.", "The hull is built from a list of measured and predicted phases of these elements, in the same method. Most of those were relaxed by a learned potential and then loosely by DFT, which in a few left the potential's cell as it was.", "In our tests the cohesive energies of 22 transition metals missed by 0.4 eV per atom on average, and a compound carries its elements' errors in proportion.", "The states at the Fermi level are averaged over about 0.1 eV.", "A label such as Co1 counts that element's sites, in the structure's order.", "The formation energy is relative to ferromagnetic bcc Fe, ferromagnetic fcc Co (lower in r²SCAN than its usual form) and ferromagnetic fcc Ni.", "Our list of phases has no other structure of this formula, so none was compared.", "r²SCAN puts the magnetic metals Cr, Fe and Co too low in energy beside many of their compounds, so one that has been made can seem unstable, most of all where that element is among its competing phases. In our tests, the formation energies of CoSb, Co₂P, Zr₂Co, HfCo₂, FeGe, FeSi and Cr₃Si lay about 0.1 to 0.2 eV per atom above measured ones, but those of Pt's alloys with Cr or Fe (CrPt₃, FePt, FePt₃ and Fe₃Pt) lay about as far below.", "r²SCAN can give a metal moments that are too large, or that the real one lacks, and can choose the wrong order."], "values": {"formation_energy_eV_per_atom": 0.005, "energy_above_hull_meV_per_atom": 93, "cohesive_energy_eV_per_atom": 4.7, "band_gap_eV": 0.0, "states_at_fermi_level_per_eV_per_atom": 0.65, "unenhanced_sommerfeld_coefficient_mJ_per_K2_per_mol_of_atoms": 1.53, "density_g_per_cm3": 8.82, "volume_Å3_per_atom": 10.98, "magnetic_order": "ferromagnetic", "kind_of_order_is_decided_in_this_method": true, "net_moment_μB_per_formula_unit": 20.97, "dimensions_of_bonding": 3, "is_polar": false, "nearest_neighbours_Å": {"Fe–Co": 2.43, "Co–Co": 2.46, "Co–Ni": 2.46}, "neighbours": {"Fe": "8 Co at 2.43 to 2.57 Å and 4 Fe (2 at 2.49 and 2 at 2.61 Å) [cuboctahedron]", "Co1": "9 Co (4 at 2.46, 4 at 2.49 and 1 at 2.56 Å), 1 Ni at 2.50 Å and 2 Fe at 2.51 Å [cuboctahedron]", "Co2": "3 Fe (1 at 2.43 and 2 at 2.51 Å) and 9 Co at 2.46 to 2.56 Å [cuboctahedron]", "Co3": "2 Ni at 2.46 Å, 7 Co (2 at 2.48 and 5 at 2.49 Å) and 3 Fe (1 at 2.50 and 2 at 2.57 Å) [cuboctahedron]", "Co4": "10 Co (6 at 2.46, 3 at 2.49 and 1 at 2.57 Å) and 2 Ni at 2.47 Å [cuboctahedron]", "Ni": "10 Co (4 at 2.46, 4 at 2.47 and 2 at 2.50 Å) and 2 Ni at 2.49 Å [cuboctahedron]"}, "lowest_mixture_of_other_formulas": [{"formula": "Fe3Co4", "space_group": "I4/mmm", "share_of_atoms": 0.424, "formation_energy_eV_per_atom": -0.189, "structure_is_from": "Alexandria"}, {"formula": "Co3Ni", "space_group": "P6_3/mmc", "share_of_atoms": 0.364, "formation_energy_eV_per_atom": -0.021, "structure_is_from": "the Materials Project"}, {"formula": "Co", "share_of_atoms": 0.212}], "energy_above_that_mixture_meV_per_atom": 93}, "structure": {"cell": {"a": 16.391, "b": 2.49, "c": 6.116, "beta": 104.59}, "sites": [["Fe", "4i", 0.2756, 0, 0.1926], ["Co", "4i", 0.0869, 0, 0.718], ["Co", "4i", 0.1801, 0, 0.4397], ["Co", "4i", 0.3663, 0, 0.9201], ["Co", "4i", 0.4533, 0, 0.6405], ["Ni", "2a", 0, 0, 0]], "relaxed_in": "r²SCAN", "before_relaxation": {"source": "a calculated one from the Alexandria database", "space_group": "C2/m", "cell": {"a": 16.428, "b": 2.492, "c": 6.133, "beta": 104.06}, "sites": [["Fe", "4i", 0.2745, 0, 0.1892], ["Co", "4i", 0.0887, 0, 0.7226], ["Co", "4i", 0.1805, 0, 0.4483], ["Co", "4i", 0.3645, 0, 0.9129], ["Co", "4i", 0.4538, 0, 0.6354], ["Ni", "2a", 0, 0, 0]]}}, "run_times": {"relaxation_and_ground_state": ["The learned potential PET-OMat, first guess at the structure, which DFT may not use (11 atoms): 17 s on 4 vCPUs (AMD EPYC).", "r²SCAN single point, 2 runs (11 atoms): 26 s (80 k-points, spin-polarised) and 27 s (400 k-points, light settings) on 4 vCPUs (Intel Xeon).", "r²SCAN single point, 49 runs (spin-polarised): from 8 s (11 atoms, 400 k-points, light settings) to 1.7 min (22 atoms, 240 k-points, light settings) on 16 vCPUs, summing to 26 min.", "r²SCAN relaxation, 5 runs (spin-polarised): from 24 s (11 atoms, 405 k-points, 7 steps) to 81 s (22 atoms, 160 k-points, 6 steps) on 16 vCPUs, summing to 3.5 min.", "r²SCAN single point, with its SCF unconverged (22 atoms, 200 k-points, spin-polarised, light settings): 13 min on 16 vCPUs (Intel Xeon).", "r²SCAN single point (22 atoms, 200 k-points, spin-polarised, light settings): 4.4 min on 32 vCPUs (AMD EPYC).", "r²SCAN single point with band energies, 2 runs (11 atoms, 784 k-points, spin-polarised): 30 s (bands at 248 k-points) and 32 s (bands at 249 k-points) on 16 vCPUs (AMD EPYC).", "Together these used 14 vCPU-hours."]}}